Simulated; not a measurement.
{"formula": "Sc8NiGa2", "space_group": "C2/m", "property": "orbital make-up of the electronic states", "method": {"name": "r²SCAN, with Löwdin's projections of the states", "program": "our DFT code", "known_error": "In our tests on 61 crystals, our DFT code and VASP agreed within 0.05 eV on a centre and 1 point on a share nine times in ten, but another choice of orbitals often changes a share by 10 to 60% of itself, and typically moves a centre by 0.1 eV, or by 0.3 for an early metal's d and 0.7 for a metal's p."}, "notes": ["Our DFT code projects the states on free atoms' orbitals, made orthogonal by Löwdin's method, and our own script averages over energy, so counts and shares are approximate.", "A shell's centre is the mean energy of the middle 80% of its filled states, over all its element's atoms, and its marks are the means around their 10% and 90% points. Its count includes its share of the bonds, so a formally empty shell has one too.", "Energies are from the Fermi level, and states are counted down to −12 eV, or −17 for Sc 3d, Ga 4s and Ga 4p. A shell may have gaps between its marks, so its centre is a mean and needn't be a level. Weight in a distant band can pull a mark far out, and the centre too.", "Densities of states are of both spins, and are converged to about 5%, except beside narrow peaks and in dips. Those at the Fermi level are averaged over about 0.1 eV, so beside a steep edge they take in its tail.", "The rest of the states lies in shells that aren't named, such as most elements' outer s, or in no orbital, as between the atoms. Most metals' empty p shells aren't projected on, so their neighbours' counts and shares take in part of that weight.", "The d shell of Sc is wide enough to take in part of the neighbours' states, so its weight in the filled states and at the Fermi level can be too high.", "The remaining notes are on the crystal's structure and ground state.", "r²SCAN can give a metal moments that are too large, or that the real one lacks, and can choose the wrong order."], "caution": "The crystal's structure or ground state is in some doubt; see the notes after the results.", "structure": {"cell": {"a": 17.046, "b": 4.584, "c": 6.106, "beta": 104.74}, "sites": [["Sc", "4i", 0.0897, 0, 0.4579], ["Sc", "4i", 0.1512, 0, 0.982], ["Sc", "4i", 0.2893, 0, 0.6854], ["Sc", "4i", 0.4784, 0, 0.2158], ["Ni", "2a", 0, 0, 0], ["Ga", "4i", 0.3166, 0, 0.2528]], "relaxed_in": "r²SCAN", "starting_structure": "a calculated one from the Alexandria database"}, "values": {"filled_shells": {"Sc 3d": {"electrons_per_atom": 1.9, "centre_eV": -1.29, "lower_mark_eV": -3.4, "upper_mark_eV": -0.2}, "Ni 3d": {"electrons_per_atom": 8.8, "centre_eV": -2.43, "lower_mark_eV": -2.9, "upper_mark_eV": -1.7}, "Ga 4s": {"electrons_per_atom": 1.3, "centre_eV": -6.56, "lower_mark_eV": -7.4, "upper_mark_eV": -4.1}, "Ga 4p": {"electrons_per_atom": 2.9, "centre_eV": -2.01, "lower_mark_eV": -3.5, "upper_mark_eV": -0.8}}, "states_at_the_fermi_level_per_eV_per_atom": 0.81, "mean_states_per_eV_per_atom_in_ranges_from_the_fermi_level": {"−1.5 to 0 eV": 0.83, "−0.3 to 0 eV": 0.9, "0 to 0.3 eV": 0.99, "0 to 1.5 eV": 1.23}, "shares_at_the_fermi_level_percent": {"Sc 3d": 81, "Ga 4p": 5, "Ni 3d": 4, "the rest": 10}, "states_at_the_fermi_level_per_eV_per_atom_of_its_element": {"Sc 3d": 0.91, "Ni 3d": 0.32, "Ga 4s": 0.008, "Ga 4p": 0.2}}, "ground_state": {"method": "r²SCAN", "program": "our DFT code", "energy_above_hull_meV_per_atom": 86, "magnetic_order": "antiferromagnetic"}, "notes_on_the_results": {"notes": ["Within 1.5 eV of the Fermi level the density of states, per eV and atom and averaged over about 0.1 eV, is highest (1.48) at +0.70 eV. Within 1.5 eV of the Fermi level it is lowest (0.63) at −0.65 eV.", "The remaining notes are on the crystal's structure and ground state.", "Against the structure on which the magnetic orders were first compared, the lowest one's relaxation strains the crystal by up to 1.3% and shifts atoms by up to 0.06 Å."]}, "run_times": {"this_property": ["Our DFT code, r²SCAN single point with density of states (22 atoms, 144 k-points, 616-point k-mesh for the density of states, spin-polarised): 4.8 min on 16 vCPUs (AMD EPYC)."]}}